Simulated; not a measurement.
{"formula": "AgZn2F5", "space_group": "Cmcm", "property": "Seebeck coefficient against doping and temperature", "of": {"carriers": "holes"}, "method": {"name": "Boltzmann equation at a constant relaxation time, on HSE06's bands with spin–orbit coupling, as our own script fitted them to its levels and r²SCAN's", "program": "The DFT code and BoltzTraP2 26.3.1", "known_error": "In our only tests with gaps over 1 eV in r²SCAN, on three oxides and TiCoSb, whose gaps reach 2.2 eV, it fell short of all 14 measured coefficients, typically by a third. Our checks add no k-points between the lines that a note describes, so a value can occasionally be off by several times what they show, above all where many bands cross near an edge, as in a supercell."}, "notes": ["Each mass is that of one parabolic band with as many holes and the same conductivity or Seebeck coefficient.", "While one sign of carrier conducts, the coefficient depends on how the relaxation time changes with energy, and not on its length. The second set of values has scattering in proportion to the density of states, which in doped crystals missed measurements by more, nearly always falling short, and sometimes had the wrong sign.", "Doping only moves the Fermi level in the static crystal's bands, which is crude at 10²¹ per cm³. Phonon drag and polarons are left out, and whether the crystal can be so doped or so heated isn't calculated.", "The remaining notes are on the crystal's structure and ground state.", "r²SCAN puts Cu's and Ag's filled d levels too high, so such a compound's gap is typically 1 to 2 eV too narrow, and can close."], "caution": "Some of these results are doubtful; see the notes after them.", "structure": {"cell": {"a": 3.978, "b": 10.273, "c": 10.075}, "sites": [["Ag", "4c", 0, 0.0649, 0.25], ["Zn", "8f", 0, 0.3576, 0.061], ["F", "4c", 0, 0.3036, 0.25], ["F", "8f", 0, 0.1742, 0.5335], ["F", "8f", 0, 0.4533, 0.6162]], "relaxed_in": "r²SCAN", "starting_structure": "a calculated one from the Alexandria database"}, "values": {"net_doping_per_cm3": [1e+18, 1e+19, 1e+20, 1e+21], "seebeck_coefficient_microvolt_per_K": {"300 K": [766, 568, 369, 171], "600 K": [808, 609, 410, 209], "900 K": [825, 626, 428, 226]}, "seebeck_coefficient_with_scattering_by_density_of_states_microvolt_per_K": {"300 K": [778, 579, 382, 192], "600 K": [834, 636, 437, 237], "900 K": [848, 650, 451, 248]}, "seebeck_coefficient_by_axis_microvolt_per_K": {"a": {"300 K": [770, 572, 374, 175], "600 K": [810, 612, 413, 211], "900 K": [826, 628, 429, 226]}, "b": {"300 K": [null, null, null, null], "600 K": [null, null, null, null], "900 K": [null, null, null, null]}, "c": {"300 K": [704, 505, 306, 100], "600 K": [746, 548, 349, 148], "900 K": [782, 583, 385, 187]}}, "conductivity_over_relaxation_time_1e18_per_ohm_m_s": {"300 K": [0.0066, 0.066, 0.66, 6.5], "600 K": [0.0063, 0.063, 0.63, 6.2], "900 K": [0.006, 0.06, 0.59, 5.8]}, "conductivity_over_relaxation_time_by_axis_1e18_per_ohm_m_s": {"a": {"300 K": [0.019, 0.19, 1.9, 19], "600 K": [0.018, 0.18, 1.8, 18], "900 K": [0.017, 0.17, 1.7, 17]}, "b": {"300 K": [null, null, null, null], "600 K": [null, null, null, null], "900 K": [null, null, null, null]}, "c": {"300 K": [0.0012, 0.012, 0.12, 0.92], "600 K": [0.0007, 0.007, 0.069, 0.58], "900 K": [0.00052, 0.0052, 0.051, 0.45]}}, "fermi_level_below_the_valence_band_top_eV": {"300 K": [-0.18, -0.12, -0.06, 0.01], "600 K": [-0.39, -0.27, -0.15, -0.02], "900 K": [-0.61, -0.44, -0.26, -0.06]}, "conductivity_mass_in_electron_masses": {"300 K": [4.3, 4.3, 4.3, 4.3], "600 K": [4.5, 4.5, 4.5, 4.5], "900 K": [4.7, 4.7, 4.7, 4.8]}, "seebeck_mass_in_electron_masses": {"300 K": [8.3, 8.3, 8.2, 7.4], "600 K": [5.7, 5.7, 5.6, 5.2], "900 K": [4.3, 4.3, 4.3, 4.0]}, "highest_power_factor_over_relaxation_time_1e10_W_per_m_K2_s": {"300 K": 19, "600 K": 27, "900 K": 30}, "doping_at_that_power_factor_per_cm3": {"300 K": 1e+21, "600 K": 1e+21, "900 K": 1e+21}, "seebeck_coefficient_at_that_power_factor_microvolt_per_K": {"300 K": 174, "600 K": 209, "900 K": 226}, "gap_of_these_bands_eV": 3.37}, "ground_state": {"method": "r²SCAN", "program": "dft", "energy_above_hull_meV_per_atom": 34, "magnetic_order": "none"}, "notes_on_the_results": {"notes": ["The bands are r²SCAN's, corrected by a fit to HSE06's own levels at 41 k-points. Near the edges the fit misses a point that is left out of it by about 1 meV, on average.", "The bands have a gap of 3.37 eV, against a gap of 1.83 eV in r²SCAN with spin–orbit coupling.", "Within 0.3 eV of their top, the valence bands have maxima at the zone-boundary point k = (0, 1, 0) (one valley) and at the zone-boundary point k = (0, 1, 0.5) (one valley, 0.03 eV lower). Here k is in the reciprocal axes of the conventional cell. Valleys with a barrier of under 15 meV between them count as one. Where two bands cross, the interpolation can make the crossing look like a valley.", "The sums count the calculated bands' states within 1.2 eV of the band edges, with BoltzTraP2's limit on the Fermi function's argument (fd._FD_XMAX) set to 60. For the second set, our script finds the mean squared velocity at each energy in bins of 0.005 meV, on up to eight randomly shifted k-meshes.", "BoltzTraP2 interpolated the bands from 289 k-points that symmetry leaves distinct, and misses further points near the edges by about 1 meV. The crystal's lattice planes lie up to 10.1 Å apart, so each k-point near a band edge was put on a line of 12 across the zone, at right angles to those planes. As a check, the sums were repeated with lines of half as many, and with a Fourier series that is smoother from one line to the next, each time with other random shifts. That changes the given tables of Seebeck coefficients and conductivities by 5% or less, with a coefficient's size taken as at least 86 μV/K and at most 500. Any that it changes by over 5%, or doesn't give, is null, as is an axis's coefficient wherever its conductivity is. So is any mass or power factor that rests on one, or itself changes by over 10%, or whose best doping isn't settled. The values along an axis are null wherever it conducts under 2% as well as the best, since the fit's errors of a few meV can exceed the bands' own dispersion along it.", "The values without an axis are for grains of all orientations side by side. It can conduct under 5% as well along b and along c as it does at best, so the coefficient there is of little use.", "The highest power factor is sought among the dopings of 10¹⁷ to 10²¹ per cm³ that give the coefficient the carriers' own sign, and leave the Fermi level within 0.5 eV of the gap. At 600 and 900 K it is still rising at one of those limits."]}, "run_times": {"this_property": ["r²SCAN+SOC single point with band energies, 4 runs (16 atoms, 48 k-points): from 11 s (bands at 11 k-points) to 32 s (bands at 82 k-points) on 16 vCPUs (AMD EPYC), summing to 83 s.", "Gaussian-process model of a hybrid's correction to the bands, 3 runs: 1 to 2 s each on 4 vCPUs (AMD EPYC), summing to 4 s.", "HSE06+SOC single point with band energies, 3 runs (16 atoms, 24 k-points, light settings): from 73 s (bands at 9 k-points) to 92 s (bands at 12 k-points) on 16 vCPUs (AMD EPYC), summing to 4.2 min.", "r²SCAN+SOC single point with band energies, 2 runs (16 atoms, 48 k-points, bands at 87 k-points): 51 to 66 s each on 16 vCPUs (Intel Xeon).", "BoltzTraP2, band interpolation and Boltzmann transport, 3 runs (16 atoms, 8 bands): from 10 s (192 irreducible k-points) to 16 s (289 irreducible k-points) on 4 vCPUs (AMD EPYC), summing to 37 s.", "BoltzTraP2, band interpolation and search for valleys (16 atoms, 8 bands, 121 irreducible k-points): 2 s on 4 vCPUs (AMD EPYC).", "Together these used 2.1 vCPU-hours."]}}